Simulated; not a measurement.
{"formula": "Cs2Ni(SO4)2·6H2O", "space_group": "P2_1/c", "property": "electronic permittivity and Born charges", "method": {"name": "HSE06 perturbation theory, with the ions held, on the structure from r²SCAN+U (U = 2.4 eV on Ni), in its magnetic order", "program": "dft", "known_error": "In our tests of HSE06 on 15 magnetic insulators, beside four in which it gave no value or didn't finish, the electronic permittivity was typically 6% from the measured one, and no crystal's mean error was much over 10%, except in two compounds of Eu, whose values were 20 and 51% too high, but no tested crystal was molecular or hydrogen-bonded."}, "notes": ["The indices and the reflectance, at normal incidence, hold well below the gap and above the vibrations, and the polarisability is by Clausius and Mossotti's relation. A single permittivity is a mean over directions, and the single index and the reflectance follow from the mean electronic permittivity. The principal indices are listed lowest first, and the birefringence is their spread.", "Tensors have x along a and y in the plane of a and b, and a Born tensor is that of the atom at its site's listed position, with a row for each direction of the field. An element's sites are numbered in the structure's order.", "The structure's stability wasn't tested in HSE06.", "The remaining notes are on the crystal's structure and ground state.", "In our tests on oxides of divalent Mn or Ni, the gap in r²SCAN with a U was mostly too narrow, by up to 1.8 eV.", "r²SCAN+U can choose the wrong magnetic order, or give one to a crystal that really has none."], "caution": "The crystal's structure or ground state is in some doubt; see the notes after the results.", "structure": {"cell": {"a": 6.362, "b": 12.742, "c": 9.227, "beta": 106.95}, "sites": [["Cs", "4e", 0.3545, 0.1452, 0.6304], ["Ni", "2a", 0, 0, 0], ["H", "4e", 0.015, 0.681, 0.6491], ["H", "4e", 0.0735, 0.5942, 0.7744], ["H", "4e", 0.0845, 0.1282, 0.2347], ["H", "4e", 0.3145, 0.0976, 0.2079], ["H", "4e", 0.3078, 0.6384, 0.5234], ["H", "4e", 0.333, 0.5581, 0.404], ["S", "4e", 0.2588, 0.6456, 0.1037], ["O", "4e", 0.0122, 0.1071, 0.8313], ["O", "4e", 0.0586, 0.6825, 0.1412], ["O", "4e", 0.158, 0.1112, 0.158], ["O", "4e", 0.1978, 0.5782, 0.9675], ["O", "4e", 0.2942, 0.563, 0.499], ["O", "4e", 0.3864, 0.7374, 0.0786], ["O", "4e", 0.3984, 0.5836, 0.2331]], "relaxed_in": "r²SCAN+U (U = 2.4 eV on Ni)", "starting_structure": "a measured one from the Crystallography Open Database"}, "values": {"electronic_permittivity": 2.26, "refractive_index": 1.5, "principal_refractive_indices": [1.499, 1.505, 1.508], "birefringence": 0.009, "reflectance_below_the_gap": 0.041, "electronic_polarisability_Å3_per_formula_unit": 25.3, "electronic_permittivity_tensor": [[2.25, 0, -0.01], [0, 2.27, 0], [-0.01, 0, 2.27]], "born_charges_e": [{"site": "Cs", "mean": 1.31, "tensor": [[1.34, 0.09, 0.06], [0.06, 1.36, 0.07], [0.02, 0.04, 1.25]]}, {"site": "Ni", "mean": 1.97, "tensor": [[1.76, -0.12, 0.05], [-0.18, 2.08, -0.02], [0, 0, 2.07]]}, {"site": "H1", "mean": 0.6, "tensor": [[0.39, 0.27, -0.05], [0.16, 1.1, -0.16], [-0.04, -0.16, 0.3]]}, {"site": "H2", "mean": 0.62, "tensor": [[0.39, -0.02, 0.06], [0.01, 0.27, 0], [0.13, -0.15, 1.22]]}, {"site": "H3", "mean": 0.59, "tensor": [[0.81, -0.21, -0.42], [-0.18, 0.4, 0.1], [-0.38, 0.11, 0.56]]}, {"site": "H4", "mean": 0.63, "tensor": [[1.13, -0.07, 0.31], [0.08, 0.36, 0], [0.4, -0.06, 0.39]]}, {"site": "H5", "mean": 0.64, "tensor": [[0.28, 0.04, 0.04], [0.07, 1.19, 0.31], [0.05, 0.31, 0.44]]}, {"site": "H6", "mean": 0.61, "tensor": [[0.52, -0.05, -0.31], [0.01, 0.33, -0.13], [-0.34, -0.06, 0.99]]}, {"site": "S", "mean": 3.4, "tensor": [[3.44, -0.11, 0], [-0.01, 3.4, -0.01], [0.01, 0.11, 3.37]]}, {"site": "O1", "mean": -1.11, "tensor": [[-0.83, 0.05, 0.13], [0.02, -1.18, 0.09], [0.1, 0.03, -1.31]]}, {"site": "O2", "mean": -1.55, "tensor": [[-2.21, 0.4, 0.33], [0.36, -1.33, -0.07], [0.32, -0.1, -1.11]]}, {"site": "O3", "mean": -1.09, "tensor": [[-1.29, 0.02, -0.04], [-0.07, -1.0, -0.22], [-0.1, -0.18, -0.98]]}, {"site": "O4", "mean": -1.48, "tensor": [[-1.01, 0.02, -0.03], [0, -1.34, -0.5], [-0.07, -0.53, -2.08]]}, {"site": "O5", "mean": -1.09, "tensor": [[-1.06, -0.1, 0.1], [-0.17, -1.14, -0.08], [0.14, -0.17, -1.08]]}, {"site": "O6", "mean": -1.5, "tensor": [[-1.38, -0.49, 0.12], [-0.49, -2.05, 0.13], [0.14, 0.16, -1.07]]}, {"site": "O7", "mean": -1.58, "tensor": [[-1.4, 0.19, -0.33], [0.23, -1.4, 0.52], [-0.36, 0.49, -1.92]]}]}, "measured": ["Measured: refractive index 1.5137 (single crystal, at 656 nm, greatest principal value).", "Measured: refractive index 1.5129 (at 589 nm, middle principal value, 298 K).", "Measured: size of the birefringence 0.0075 (monoclinic Tutton's salt, single crystal, at 589 nm)."], "ground_state": {"method": "r²SCAN+U", "program": "dft", "energy_above_hull_meV_per_atom": 0, "magnetic_order": "ferromagnetic", "kind_of_order_is_decided_in_this_method": false}, "notes_on_the_results": {"notes": ["The remaining notes are on the crystal's structure and ground state.", "The magnetic order is undecided, since the lowest states are too close to rank with confidence."]}, "run_times": {"this_property": ["HSE06 single point (62 atoms, 6 k-points, spin-polarised): 43 s on 16 vCPUs (AMD EPYC).", "HSE06 DFPT permittivity and Born charges with their ground state (62 atoms, 6 k-points, further k-points of its own for the field's response, spin-polarised): 12 min on 32 vCPUs (Intel Xeon).", "Together these used 6.5 vCPU-hours."]}}